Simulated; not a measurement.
{"formula": "InF3", "space_group": "R-3c", "property": "relaxed structure and ground state", "method": {"name": "revPBE", "program": "dft", "in_general": "The crystal is relaxed with density functional theory in a plane-wave PAW code, using revPBE, a GGA functional, with spin. DFT starts from a learned potential's guess (PET-MAD or PET-OMat) where that lies near the starting structure, and from the starting structure too where the guess goes far. A few collinear magnetic orders are tried wherever a moment survives, and the relaxation keeps the starting symmetry unless such an order lowers it. All this is at 0 K, for perfectly ordered crystals, without zero-point energy, spin–orbit coupling, a Hubbard U or long-range dispersion forces."}, "values": {"volume_Å3_per_atom": 17.49, "density_g_per_cm3": 4.08, "formation_energy_eV_per_atom": -2.404, "band_gap_eV": 3.85, "least_direct_gap_eV": 3.85, "magnetic_order": "none"}, "structure": {"cell": {"a": 5.753, "c": 14.645}, "sites": [["In", "6b", 0, 0, 0], ["F", "18e", 0.4152, 0, 0.25]], "relaxed_in": "revPBE", "starting_structure": "a measured one from the Crystallography Open Database", "before_relaxation": {"space_group": "R-3c", "cell": {"a": 5.41, "c": 14.377}, "sites": [["In", "6b", 0, 0, 0], ["F", "18e", 0.3916, 0, 0.25]]}}, "measured": ["Measured at an unlisted temperature: a = 5.410 Å and c = 14.377 Å (Hoppe and Kissel, Journal of Fluorine Chemistry 24, 327, 1984; COD 1535574). The relaxed volume is 15.2% larger. In the measured cell, the relaxed fractional coordinates put every atom within 0.13 Å of its measured place."], "notes_on_the_results": {"notes": ["Relaxed InF₃: space group R-3c, 8 atoms in the primitive cell, 17.49 Å³ per atom, 4.08 g/cm³", "Neighbours: In has 6 F at 2.12 Å [InF₆ octahedron]. F has 2 In at 2.12 Å (153° apart).", "DFT ends in this structure both from the starting structure and from a learned potential's guess.", "Formation energy: −2.404 eV per atom, from tetragonal In (space group I4/mmm) and F₂ molecules.", "Magnetism: no moments survive from a start with parallel spins.", "Band gap (revPBE): 3.85 eV, direct, at Γ."]}, "run_times": {"this_calculation": ["revPBE single point, 3 runs (8 atoms): from 2 s (320 k-points) to 3 s (108 k-points, spin-polarised) on 4 vCPUs (AMD EPYC), summing to 8 s.", "revPBE relaxation, 3 runs (8 atoms): from 3 s (4×4×4 k-mesh, 2 steps) to 11 s (108 k-points, 11 steps) on 4 vCPUs (AMD EPYC), summing to 20 s.", "revPBE single point with band energies, 2 runs (8 atoms, 4×4×4 k-mesh): 2 s (bands at 14 k-points) and 3 s (bands at 60 k-points) on 4 vCPUs (AMD EPYC).", "Together these used 2.2 vCPU-minutes."]}}